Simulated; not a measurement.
{"formula": "V2Pd2Pt", "space_group": "Cmmm", "property": "altermagnetism and spin splitting", "method": {"name": "r²SCAN", "program": "dft", "known_error": "Its classing of a given order agreed with a second analysis for all 137 antiferromagnets in our tests, so it is as sure as the calculated order and structure."}, "notes": ["In the calculated order, spins are opposed in all of the V–V pairs at 2.72 Å and in none at 3.84 Å. The real crystal's pattern can be another.", "The values leave out spin–orbit coupling.", "The remaining notes are on the crystal's structure and ground state.", "r²SCAN can give a metal moments that are too large, or that the real one lacks, and can choose the wrong order."], "values": {"is_altermagnet": false, "largest_spin_moment_within_a_sphere_μB": 1.24}, "structure": {"cell": {"a": 2.717, "b": 19.897, "c": 2.719}, "sites": [["V", "4i", 0, 0.097, 0], ["Pd", "4j", 0, 0.3106, 0.5], ["Pt", "2c", 0.5, 0, 0.5]], "relaxed_in": "r²SCAN", "starting_structure": "a calculated one from the Alexandria database"}, "ground_state": {"method": "r²SCAN", "program": "dft", "energy_above_hull_meV_per_atom": 90, "magnetic_order": "antiferromagnetic"}, "notes_on_the_results": {"notes": ["It isn't an altermagnet, since a translation takes one spin's atoms to the other's, which makes the two spins' bands the same at every k-point. None of the orders that were searched is one."]}}